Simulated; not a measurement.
{"molecule": "AsO2H", "what": "The cross section and rate for the ionisation of hydridodioxoarsenic by electrons, with its polarisability, in the gas", "formula": "HAsO2", "about": "Each species is calculated as one molecule in vacuum, in its lowest form found. Molecules are chosen to fill series, and some have never been made.", "series": ["The ions of MO2H, in the gas", "The ions of AsO2X, in the gas", "The ions of AsOₙH, in the gas"], "method": {"structure": "The lowest form found of the neutral, a singlet, from starts that the learned potential OrbMol-v2 proposed. It was relaxed in ωB97X-D3(BJ), in PySCF.", "cross_section": "The binary-encounter-Bethe (BEB) model of Kim and Rudd (Phys. Rev. A 50, 3954), a formula with no fitted constant, on the binding and kinetic energies of Hartree–Fock orbitals from PySCF 2.15.1. Those are in def2-TZVP. The level with the largest share (52%) of the orbital that ωB97X-D3(BJ)'s ion lacks is moved to ωB97M-V's vertical ionisation energy, as is any that lies above that, and the others keep Hartree–Fock's energies, which are often too deep. The rates depend strongly on those levels, so they're rougher than the peak. It's the total over all the ions that a collision gives, but leaves out excitation followed by autoionisation. Orbitals of like energies are listed together. Atoms beyond Ne have that basis uncontracted, and SBKJC core potentials, after Huo and Kim (Chem. Phys. Lett. 319, 576). Ionisation from those cores is left out.", "on_G₀W₀'s_levels": "The same sum, on ωB97X-D3(BJ)'s orbitals in that basis, with their binding energies from PySCF's G₀W₀ (density-fitted, by analytic continuation), and with no level moved. Each estimates a band of the photoelectron spectrum, without spin–orbit coupling, though beyond about 20 eV a real band often breaks up into satellites. Levels that DFT puts deeper than 40 eV only keep DFT's energies, and are marked so. A level's make-up is Löwdin's, in the free atoms' orbitals.", "dipole_and_polarisability": "ωB97M-V without its VV10 term, in PySCF, with all electrons in x2c-TZVPPall and diffuse functions. The polarisability is the electronic part alone, from the dipole in small static fields."}, "checks_against_measurements": ["On 13 measured peak cross sections of main-group molecules (etchants, CO2 and halides of Si, Ga, Ge and Sn), BEB on Hartree–Fock's levels is off by a mean of 1.54 Å² (20.6%), and it misses the limits that were set beforehand (20% in values, 50% in their differences, and 85% of those with the right sign). Its mean signed error is -9.8%, and its largest is 3.71 Å². Its differences between related molecules are 38% off, and 10 of the 11 that are clearly not zero have the right sign. On those 13, BEB on G₀W₀'s levels is off by 22.7%, and misses the limits too. On 7 more (alcohols, oxides of nitrogen and C2H2), which are too few to judge, the two are off by 12.5% and 20.6%, or 16.1% and 19.5% with a rough value for SiMe4.", "The rates, and the cross sections away from the peak, aren't checked.", "On 240 measured photoelectron bands up to 20 eV, of 50 small closed-shell molecules with no metal (matched in order), G₀W₀ is off by a mean of 0.24 eV (1.6%) and at most 1.0 eV, which passes the limit of 3% that was set beforehand. On 58 measured first bands of closed shells, many with heavy atoms, G₀W₀ is off by a mean of 0.15 eV (1.3%) and at most 0.5 eV, which passes the limit of 3% that was set beforehand. Radicals' aren't checked.", "On 16 measured polarisabilities (of hydrides, halides, three metallocenes and OsO4), ωB97M-V is off by a mean of 0.31 Å³ (3.6%), which passes the limit of 6% that was set beforehand, as do its trends. It had no case like this one, so this counts as unchecked."], "vertical_ionisation_energy_eV": {"ωB97M-V": 11.8, "PBE0-D3(BJ)": 11.71, "r²SCAN-D4": 11.63, "B2GP-PLYP-D3(BJ)": 11.92, "CCSD(T)": 11.92}, "Hartree–Fock_orbitals_[binding_eV,kinetic_eV,electrons]": [[13.0, 56.7, 2], [13.5, 53.3, 2], [13.6, 61.5, 2, "moved to the ionisation energy"], [15.2, 42.8, 2], [15.9, 56.2, 2], [17.1, 40.6, 2], [22.2, 32.3, 2], [35.3, 74.4, 2], [36.5, 63.7, 2], [560.1, 794.7, 4]], "BEB_cross_section_Å²": {"12 eV": 0.0113, "15 eV": 0.362, "20 eV": 1.53, "30 eV": 3.46, "50 eV": 5.29, "70 eV": 5.88, "100 eV": 5.97, "200 eV": 5.03, "500 eV": 3.08, "1000 eV": 1.9}, "its_peak": {"eV": 88, "Å²": 6.0}, "BEB_rate_coefficient_for_Maxwellian_electrons_m³_per_s": {"kT = 2 eV": {"value": 5.2e-17, "with_the_methods'_highest_and_lowest_ionisation_energies": [5e-17, 5.5e-17]}, "kT = 3 eV": {"value": 6.1e-16, "with_the_methods'_highest_and_lowest_ionisation_energies": [6e-16, 6.3e-16]}, "kT = 5 eV": {"value": 5.2e-15, "with_the_methods'_highest_and_lowest_ionisation_energies": [5.2e-15, 5.3e-15]}, "kT = 10 eV": {"value": 3.3e-14, "with_the_methods'_highest_and_lowest_ionisation_energies": [3.3e-14, 3.4e-14]}}, "on_G₀W₀'s_levels": {"G₀W₀_levels_[binding_eV,kinetic_eV,electrons,make-up]": [[12.1, 59.3, 6, "93% O 2p"], [14.1, 41.1, 2, "63% O 2p, 36% As 4p"], [14.5, 59.0, 2, "80% O 2p"], [15.7, 41.4, 2, "50% O 2p, 24% As 4p"], [20.2, 34.3, 2, "30% As 4s, 21% H 1s"], [29.9, 75.4, 2, "76% O 2s, 21% As 4p"], [31.1, 61.0, 2, "66% O 2s, 24% As 4s"], [523.6, 793.9, 4, "100% O 1s", "DFT's"]], "BEB_cross_section_Å²": {"12 eV": 0.000814, "15 eV": 0.578, "20 eV": 1.98, "30 eV": 4.1, "50 eV": 6.08, "70 eV": 6.66, "100 eV": 6.7, "200 eV": 5.57, "500 eV": 3.4, "1000 eV": 2.09}, "its_peak": {"eV": 85, "Å²": 6.75}, "BEB_rate_coefficient_for_Maxwellian_electrons_m³_per_s": {"kT = 2 eV": 7.7e-17, "kT = 3 eV": 8.5e-16, "kT = 5 eV": 6.8e-15, "kT = 10 eV": 4e-14}, "agreement": "Its first level, at 11.98 eV, is 2% above ωB97M-V's vertical ionisation energy. Its peak is 13% above that on Hartree–Fock's levels, and its rate at kT = 3 eV is 39% above theirs."}, "in_ωB97M-V": {"dipole_moment_D": 3.2, "mean_polarisability_Å³": 5.2}, "atoms_in_ωB97X-D3(BJ)_Å": "As 0.000 0.000 0.000; O 0.291 -1.119 -1.107; O -0.129 1.593 -0.076; H -0.186 -0.557 1.391", "run_times": ["ωB97X-D3(BJ) relaxations of a neutral species, with its vibrations, and its single points in four functionals and with spin–orbit coupling, and its ions at that structure, its Hartree–Fock orbitals and its dipole in small fields, in PySCF (4 atoms): 123 s on 4 vCPUs (AMD EPYC).", "ωB97X-D3(BJ) single points of a neutral and its cation, with the neutral's Hartree–Fock orbitals and G0W0 levels, in PySCF (4 atoms): 34 s on 4 vCPUs (AMD EPYC)."]}